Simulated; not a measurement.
{"formula": "Zr2Ir3Si5", "space_group": "Ibam", "property": "optical response and colour of a metal", "method": {"name": "r²SCAN", "program": "dft", "known_error": "In our tests on 21 metals, its reflectance near 633 nm missed the measured one by 4 percentage points in the median, but by 19 to 28 in copper, TiN and AuAl₂, and in an earlier test by 38 in VN."}, "notes": ["The spectrum is that of independent particles, without local fields or spin–orbit coupling. The free electrons' damping isn't calculated, but taken as 0.1 eV. The transitions between bands are smeared by 0.1 eV, and their lifetimes, which would smooth peaks and dips, are left out.", "A reflectance is a flat surface's at normal incidence, and the colour is that of its mirror reflection in daylight. They and ε are means over polarisations. The film is free-standing and has that mean ε, and the sunlight is AM1.5G. The sphere is far smaller than the wavelength, and a value for a range is a mean over photon energy.", "The lowest plasmon is taken as the first energy at which ε₁ rises through zero with an ε₂ under 2, or under 5 if that zero is sharp. The strongest peak of energy loss can lie far higher. Over 8 eV ε₁ often grazes zero, so the plasmon can be many eV wide, and another zero could have counted. Its energy hasn't been tested against measurement."], "structure": {"cell": {"a": 9.942, "b": 10.929, "c": 5.774}, "sites": [["Zr", "8j", 0.219, 0.3661, 0], ["Ir", "4a", 0, 0, 0.25], ["Ir", "8j", 0.1174, 0.6393, 0], ["Si", "4b", 0.5, 0, 0.25], ["Si", "8g", 0, 0.2284, 0.25], ["Si", "8j", 0.1562, 0.1057, 0]], "relaxed_in": "r²SCAN", "starting_structure": "a calculated one from the Alexandria database"}, "values": {"unscreened_plasma_energy_of_free_electrons_eV": 2.5, "least_unscreened_plasma_energy_over_polarisations_eV": 1.9, "polarisation_of_plasmon_and_onset": "along b", "lowest_plasmon_eV": 20.86, "interband_onset_eV": null, "reflectance_percent": {"450 nm": 45, "550 nm": 48, "633 nm": 48, "650 nm": 48}, "permittivity_at_633_nm": {"ε1": 12, "ε2": 19}, "interband_ε2": {"0.5 eV": 33, "0.75 eV": 20, "1 eV": 18, "1.25 eV": 18, "1.5 eV": 17, "2 eV": 19, "3 eV": 17, "5 eV": 12}, "colour_CIELAB": {"L*": 74, "a*": 1, "b*": 2, "C*": 2}, "sunlight_absorbed_by_an_opaque_piece_percent": 52, "daylight_through_a_10_nm_film_percent": 24, "width_of_hyperbolic_range_eV": 0.0, "absorption_of_a_small_sphere_in_water_um2_per_um3": {"400 to 700 nm": 9.9, "700 to 1350 nm": 4.3}, "mean_interband_ε2_from_800_to_2500_nm": 20}, "ground_state": {"method": "r²SCAN", "program": "dft", "energy_above_hull_meV_per_atom": 4, "magnetic_order": "none"}, "notes_on_the_results": {"notes": ["The free electrons' plasma energy is 2.50 eV (1.9 along a, 3.2 along b and 2.3 along c). The plasmon is given for light polarised along b, where the crystal conducts best. That polarisation's ε₁ first rises through zero at 0.81 eV, but with an ε₂ of 24 that is too damped to count as a plasmon. The lowest zero that is sharp, or has little loss, is the plasmon at 20.86 eV.", "For light polarised along b, the ε₂ of the transitions between bands is already over 1 at 0.3 eV, the lowest energy that is looked at, so no onset is given. A clear window, in which it stays under 1 just above the plasmon, is looked for only where the plasmon lies under 5 eV.", "At 633 nm, depending on the polarisation, it reflects 50% along a, 48% along b and 46% along c, a contrast of 4 points.", "The absorption of a small sphere of it in water has no strong, clear peak between 0.5 and 5 eV, but rises to 36 μm² per μm³ by 5 eV. The sphere's plasmon needs ε₁ near −3.5 and a small ε₂.", "From 5.09 eV to 6.77 eV, ε₁ is negative for one polarisation and positive for another, and that is the widest of several such stretches. But to count as hyperbolic it has to be larger in size than ε₂ in both, and no such range is 0.05 eV wide. Within that stretch it comes nearest at 5.40 eV, where ε is −1.6 + 11i along a, 0.84 + 13i along b and 2.1 + 11i along c."]}, "run_times": {"this_property": ["r²SCAN single point with independent-particle optics (20 atoms, 256 k-points, 128-point k-mesh for the optics, 241 bands, k·p interpolation between the k-points): 72 s on 16 vCPUs (AMD EPYC)."]}}